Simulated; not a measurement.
{"material": "amorphous Ta₂O₅ on SiGe₃", "family": "amorphous insulators on silicon, germanium and other cubic channels", "design": {"channel": "SiGe3", "host": "Ta", "guest": null, "share": 0.2, "nitrogen": 0}, "what": "one periodic stack of amorphous Ta₂O₅ and SiGe₃(001), with two interfaces", "formula": "Ta34Ge64O101Si24", "method": "A stack is periodic, with two abrupt interfaces on SiGe₃(001), and has no native oxide, interlayer, hydrogen or fixed charge. The insulator has just enough extra anions to take the electrons of the faces' cut bonds. The channel is an unstrained, ordered cell of eight atoms, and not a random alloy. The insulator was melted and quenched between the faces by the learned potential PET-MAD, with every mass set to 25 u, under restraints that keep the channel whole, its back bonds free of anions, the anions apart and the film unpolarised. Then r²SCAN relaxed it for up to about eight steps at one k-point, with the channel's inner planes held, and lined up the two sides by the potentials at their atoms. The insulator's edges are medians over 6 cells of the glass alone, which PET-MAD quenched and r²SCAN relaxed. They are from PBE0 with 1/ε∞ of exact exchange, in one snapshot of PET-MAD's zero-point and 300 K vibrations. The channel's edges are HSE06's at r²SCAN's lattice, with the valence edge raised as spin–orbit coupling raises r²SCAN's. The code is our DFT code, but for the channel's lattice and spin–orbit shift and the glass's ε∞, which are VASP's.", "check_against_measurements": {"summary": "This method failed its check, against internal photoemission from one group on 12 channels and photoemission from seven groups on silicon. Between channels, a change in the insulator's conduction edge over the channel's valence edge was 0.68 eV off (root mean square), where 0.5 was allowed and predicting no change gives 0.70. A change of insulator was 0.69 eV off for electrons, against 0.64, and 0.87 for holes, against 0.92. Without silica, both were about twice as far off as predicting no change. Against internal photoemission, the conduction edges of insulators other than silica lay 0.5 eV too low on silicon, on average, and 0.5 eV too high on germanium. Barriers for holes were 0.7 eV too high on average, and Al₂O₃'s and HfO₂'s on silicon 0.9 to 2.3 eV too high. Nine of the alloy channels weren't compared, SiGe among them. The channel's gap, which the barrier for electrons subtracts, is unchecked, as are the density, the permittivity and the bonds.", "properties": {}}, "caveats": ["The potential feels no long-range field, and it sets where the ions near the interface end up, and so the interface's dipole. Melting eight pairs again in r²SCAN moved their mean barriers by up to 0.7 eV, and the standard errors leave that out.", "A stack has a gap if r²SCAN gives it over 0.3 eV at its one k-point. The others are averaged in, and the mean is unsound if they are the majority.", "By our own rule, a cell is partly crystallised if its cations' strongest Bragg peak is over half a perfect crystal's. Glassy ones have 0.15 to 0.4 of it, and some lie between.", "The hybrid's gaps of these glasses can miss those of real films by about 2 eV either way. Silica's is 9.9 eV against a measured 8.9 (Afanas'ev and Stesmans, 2000)."], "this_stack": {"electron_barrier_ev": 1.578, "hole_barrier_ev": 3.284, "r2scan_gap_at_one_k_point_ev": 1.247}, "mean_of_all_stacks": {"electron_barrier_ev": 1.338, "hole_barrier_ev": 3.524, "percent_with_a_gap": 100.0}, "partly_crystallised": false, "strongest_bragg_peak_of_the_cations": 0.293, "mean_atom_of_the_channel_faces": {"bonds_to_insulator_anions": 2.062, "bonds_to_insulator_cations": 0.0, "bonds_along_the_face": 0.0, "share_with_under_four_bonds": 0.0}, "largest_force_left_ev_angstrom": 1.21, "quench_ps": 13.8, "structure_from_learned_potential": {"lattice_angstrom": [[11.229, 0.0, 0.0], [0.0, 11.229, 0.0], [0.0, 0.0, 33.114]], "sites_fractional": [["Ge", 0.0086, 0.971, 0.4223], ["Ge", 0.2577, 0.2618, 0.4226], ["Ge", 0.0334, 0.5211, 0.4189], ["Ge", 0.2368, 0.7316, 0.4089], ["Ge", 0.5297, 0.0289, 0.4259], ["Ge", 0.7393, 0.2486, 0.4228], ["Ge", 0.4575, 0.4826, 0.4232], ["Ge", 0.7708, 0.774, 0.4311], ["Ge", 0.3751, 0.12, 0.3828], ["Ge", 0.3733, 0.6128, 0.3723], ["Ge", 0.8848, 0.1247, 0.3851], ["Ge", 0.87, 0.6257, 0.3849], ["Si", 0.1298, 0.3758, 0.3777], ["Si", 0.1262, 0.8746, 0.3729], ["Si", 0.621, 0.3858, 0.3838], ["Si", 0.6302, 0.8766, 0.3855], ["Si", 0.2534, 0.0019, 0.3383], ["Si", 0.2458, 0.4927, 0.335], ["Si", 0.7525, 0.9999, 0.3423], ["Si", 0.7477, 0.5015, 0.3415], ["Ge", 0.0004, 0.2501, 0.3398], ["Ge", 0.9938, 0.7461, 0.3382], ["Ge", 0.5007, 0.2535, 0.3411], ["Ge", 0.5063, 0.7546, 0.3405], ["Ge", 0.1264, 0.1236, 0.2967], ["Ge", 0.3736, 0.3764, 0.2967], ["Ge", 0.1264, 0.6236, 0.2967], ["Ge", 0.3736, 0.8764, 0.2967], ["Ge", 0.6264, 0.1236, 0.2967], ["Ge", 0.8736, 0.3764, 0.2967], ["Ge", 0.6264, 0.6236, 0.2967], ["Ge", 0.8736, 0.8764, 0.2967], ["Ge", 0.0014, 0.9986, 0.2534], ["Ge", 0.2486, 0.2514, 0.2534], ["Ge", 0.0014, 0.4986, 0.2534], ["Ge", 0.2486, 0.7514, 0.2534], ["Ge", 0.5014, 0.9986, 0.2534], ["Ge", 0.7486, 0.2514, 0.2534], ["Ge", 0.5014, 0.4986, 0.2534], ["Ge", 0.7486, 0.7514, 0.2534], ["Ge", 0.3736, 0.1236, 0.211], ["Ge", 0.3736, 0.6236, 0.211], ["Ge", 0.8736, 0.1236, 0.211], ["Ge", 0.8736, 0.6236, 0.211], ["Si", 0.1264, 0.3764, 0.211], ["Si", 0.1264, 0.8764, 0.211], ["Si", 0.6264, 0.3764, 0.211], ["Si", 0.6264, 0.8764, 0.211], ["Si", 0.2486, 0.9986, 0.1696], ["Si", 0.2486, 0.4986, 0.1696], ["Si", 0.7486, 0.9986, 0.1696], ["Si", 0.7486, 0.4986, 0.1696], ["Ge", 0.0014, 0.2514, 0.1695], ["Ge", 0.0014, 0.7514, 0.1695], ["Ge", 0.5014, 0.2514, 0.1695], ["Ge", 0.5014, 0.7514, 0.1695], ["Ge", 0.1264, 0.1236, 0.1272], ["Ge", 0.3736, 0.3764, 0.1272], ["Ge", 0.1264, 0.6236, 0.1272], ["Ge", 0.3736, 0.8764, 0.1272], ["Ge", 0.6264, 0.1236, 0.1272], ["Ge", 0.8736, 0.3764, 0.1272], ["Ge", 0.6264, 0.6236, 0.1272], ["Ge", 0.8736, 0.8764, 0.1272], ["Ge", 0.9996, 0.0005, 0.084], ["Ge", 0.2474, 0.2491, 0.0822], ["Ge", 0.001, 0.5021, 0.0816], ["Ge", 0.2481, 0.7525, 0.0818], ["Ge", 0.4997, 0.0008, 0.0819], ["Ge", 0.7478, 0.2552, 0.082], ["Ge", 0.4995, 0.5027, 0.0865], ["Ge", 0.7519, 0.7513, 0.0831], ["Ge", 0.3568, 0.1075, 0.038], ["Ge", 0.3763, 0.6186, 0.0419], ["Ge", 0.872, 0.1229, 0.0406], ["Ge", 0.8551, 0.6078, 0.039], ["Si", 0.1302, 0.3799, 0.0387], ["Si", 0.1211, 0.8796, 0.0404], ["Si", 0.6256, 0.3937, 0.043], ["Si", 0.6351, 0.8857, 0.0409], ["Si", 0.2012, 0.0173, 0.9922], ["Si", 0.284, 0.4723, 0.9985], ["Si", 0.7839, 0.9755, 0.9972], ["Si", 0.6783, 0.5204, 0.986], ["Ge", 0.0095, 0.2385, 0.9987], ["Ge", 0.9782, 0.7594, 0.0027], ["Ge", 0.4802, 0.2663, 0.0115], ["Ge", 0.5195, 0.7415, 0.005], ["Ta", 0.8861, 0.4004, 0.5049], ["O", 0.4974, 0.8934, 0.579], ["Ta", 0.4442, 0.1647, 0.7711], ["O", 0.4241, 0.332, 0.8939], ["O", 0.1578, 0.9634, 0.6691], ["O", 0.4852, 0.8013, 0.5125], ["O", 0.9652, 0.9699, 0.6293], ["O", 0.4716, 0.0329, 0.9507], ["O", 0.3815, 0.1567, 0.6335], ["O", 0.364, 0.2502, 0.8169], ["O", 0.9389, 0.2844, 0.9534], ["O", 0.1966, 0.5658, 0.5806], ["O", 0.8062, 0.7238, 0.8222], ["Ta", 0.0157, 0.2051, 0.8464], ["Ta", 0.2092, 0.5593, 0.7233], ["Ta", 0.4003, 0.9128, 0.9286], ["Ta", 0.4413, 0.8812, 0.8336], ["O", 0.2651, 0.7387, 0.6226], ["O", 0.445, 0.5665, 0.4689], ["O", 0.2324, 0.5244, 0.8692], ["O", 0.5132, 0.877, 0.8845], ["O", 0.8268, 0.029, 0.6818], ["Ta", 0.1104, 0.8868, 0.5205], ["O", 0.9325, 0.1052, 0.8904], ["Ta", 0.1429, 0.9107, 0.8683], ["O", 0.0497, 0.7076, 0.9565], ["O", 0.0427, 0.5614, 0.7073], ["O", 0.3102, 0.9527, 0.8744], ["Ta", 0.5221, 0.7271, 0.5739], ["O", 0.8002, 0.3282, 0.5521], ["O", 0.0258, 0.3148, 0.5283], ["O", 0.2116, 0.748, 0.5071], ["O", 0.6664, 0.6716, 0.5572], ["O", 0.4798, 0.1307, 0.5506], ["Ta", 0.3672, 0.698, 0.4944], ["Ta", 0.8245, 0.7292, 0.5355], ["O", 0.4824, 0.0045, 0.4756], ["O", 0.1937, 0.2111, 0.4693], ["O", 0.6359, 0.1399, 0.4385], ["O", 0.7827, 0.8075, 0.904], ["O", 0.6171, 0.6029, 0.7772], ["Ta", 0.2025, 0.6616, 0.8327], ["O", 0.9349, 0.6581, 0.574], ["O", 0.3748, 0.3651, 0.9853], ["O", 0.294, 0.1733, 0.7431], ["O", 0.0992, 0.9529, 0.4648], ["Ta", 0.7038, 0.7571, 0.7746], ["O", 0.4005, 0.4813, 0.8199], ["O", 0.7332, 0.0071, 0.8627], ["O", 0.104, 0.8225, 0.5737], ["O", 0.8831, 0.1484, 0.8102], ["Ta", 0.4437, 0.9804, 0.5305], ["O", 0.0314, 0.4992, 0.6262], ["O", 0.8405, 0.5539, 0.5136], ["O", 0.7749, 0.9267, 0.7766], ["O", 0.58, 0.8364, 0.8079], ["O", 0.6321, 0.9508, 0.6482], ["O", 0.4127, 0.0162, 0.7999], ["O", 0.4402, 0.7795, 0.9606], ["O", 0.2213, 0.7356, 0.7178], ["O", 0.2141, 0.7493, 0.8943], ["O", 0.1373, 0.8248, 0.8215], ["O", 0.1114, 0.125, 0.9807], ["O", 0.8882, 0.881, 0.9816], ["O", 0.0765, 0.2605, 0.7929], ["O", 0.9955, 0.4416, 0.4625], ["O", 0.8175, 0.7869, 0.6552], ["O", 0.141, 0.6288, 0.4349], ["O", 0.8363, 0.5499, 0.6772], ["Ta", 0.0806, 0.6746, 0.6007], ["Ta", 0.9886, 0.9943, 0.6889], ["O", 0.8233, 0.6987, 0.7404], ["O", 0.7106, 0.3306, 0.9006], ["O", 0.6132, 0.8231, 0.727], ["Ta", 0.5665, 0.3394, 0.9253], ["O", 0.0514, 0.1055, 0.7258], ["O", 0.3981, 0.6299, 0.5517], ["O", 0.5728, 0.2335, 0.9672], ["O", 0.7438, 0.7545, 0.4826], ["O", 0.9846, 0.8754, 0.89], ["O", 0.0434, 0.3184, 0.6982], ["Ta", 0.8744, 0.7022, 0.8722], ["O", 0.4864, 0.649, 0.6225], ["O", 0.1769, 0.5966, 0.7832], ["O", 0.3465, 0.782, 0.444], ["O", 0.0277, 0.4855, 0.9226], ["O", 0.9581, 0.816, 0.5127], ["O", 0.8766, 0.8899, 0.4299], ["O", 0.792, 0.8588, 0.5741], ["Ta", 0.9555, 0.4339, 0.6682], ["O", 0.2369, 0.9499, 0.9506], ["O", 0.3701, 0.3603, 0.4395], ["Ta", 0.4195, 0.2422, 0.5922], ["O", 0.2694, 0.5378, 0.6672], ["O", 0.5898, 0.2857, 0.6035], ["Ta", 0.1447, 0.2009, 0.5238], ["Ta", 0.9111, 0.7022, 0.6914], ["O", 0.9796, 0.8508, 0.7154], ["Ta", 0.8391, 0.9745, 0.9059], ["O", 0.8454, 0.3233, 0.6412], ["Ta", 0.239, 0.8232, 0.671], ["Ta", 0.3093, 0.3614, 0.854], ["O", 0.0392, 0.6485, 0.8635], ["Ta", 0.7469, 0.0574, 0.8086], ["O", 0.1092, 0.057, 0.8456], ["Ta", 0.8796, 0.4033, 0.9178], ["O", 0.5157, 0.0794, 0.7239], ["O", 0.2835, 0.9696, 0.5283], ["O", 0.218, 0.3996, 0.74], ["O", 0.0725, 0.0577, 0.5361], ["O", 0.7544, 0.0305, 0.9522], ["Ta", 0.1384, 0.2454, 0.7417], ["O", 0.7845, 0.3195, 0.4686], ["O", 0.3546, 0.7388, 0.8244], ["O", 0.2475, 0.5424, 0.957], ["O", 0.7707, 0.0982, 0.5971], ["O", 0.5045, 0.3342, 0.7579], ["O", 0.5724, 0.4832, 0.9516], ["O", 0.8234, 0.5563, 0.8885], ["Ta", 0.5456, 0.9394, 0.695], ["Ta", 0.7511, 0.2597, 0.5999], ["O", 0.9284, 0.3337, 0.8671], ["O", 0.2677, 0.2387, 0.5579], ["O", 0.6502, 0.6615, 0.9884], ["Ta", 0.4869, 0.4946, 0.7726], ["O", 0.1666, 0.2848, 0.8658], ["O", 0.6143, 0.1448, 0.7946], ["Ta", 0.3333, 0.5628, 0.6152], ["O", 0.058, 0.7316, 0.6544], ["O", 0.3894, 0.5675, 0.7371], ["O", 0.7967, 0.4758, 0.9637], ["Ta", 0.8016, 0.9425, 0.6255], ["O", 0.3842, 0.4098, 0.6031], ["O", 0.398, 0.8792, 0.6793], ["Ta", 0.1369, 0.6123, 0.921]]}, "structure_after_r2scan": {"lattice_angstrom": [[11.229, 0.0, 0.0], [0.0, 11.229, 0.0], [0.0, 0.0, 33.114]], "sites_fractional": [["Ge", 0.9966, 0.9642, 0.4217], ["Ge", 0.2619, 0.2617, 0.4218], ["Ge", 0.0373, 0.5211, 0.4193], ["Ge", 0.2371, 0.7297, 0.4078], ["Ge", 0.5309, 0.0279, 0.425], ["Ge", 0.7369, 0.2435, 0.4209], ["Ge", 0.4588, 0.4806, 0.4229], ["Ge", 0.7657, 0.7697, 0.4292], ["Ge", 0.3733, 0.1168, 0.3829], ["Ge", 0.3749, 0.6121, 0.3725], ["Ge", 0.8853, 0.1245, 0.3848], ["Ge", 0.8714, 0.6224, 0.3858], ["Si", 0.1314, 0.3754, 0.3782], ["Si", 0.1223, 0.8733, 0.3736], ["Si", 0.6219, 0.3835, 0.3834], ["Si", 0.629, 0.8764, 0.3845], ["Si", 0.2511, 0.9993, 0.3381], ["Si", 0.2472, 0.4929, 0.3348], ["Si", 0.7529, 0.9994, 0.3415], ["Si", 0.7477, 0.5014, 0.341], ["Ge", 0.0013, 0.2508, 0.3394], ["Ge", 0.9926, 0.7434, 0.3381], ["Ge", 0.4991, 0.2525, 0.3409], ["Ge", 0.5062, 0.7539, 0.3397], ["Ge", 0.1264, 0.1236, 0.2967], ["Ge", 0.3736, 0.3764, 0.2967], ["Ge", 0.1264, 0.6236, 0.2967], ["Ge", 0.3736, 0.8764, 0.2967], ["Ge", 0.6264, 0.1236, 0.2967], ["Ge", 0.8736, 0.3764, 0.2967], ["Ge", 0.6264, 0.6236, 0.2967], ["Ge", 0.8736, 0.8764, 0.2967], ["Ge", 0.0014, 0.9986, 0.2534], ["Ge", 0.2486, 0.2514, 0.2534], ["Ge", 0.0014, 0.4986, 0.2534], ["Ge", 0.2486, 0.7514, 0.2534], ["Ge", 0.5014, 0.9986, 0.2534], ["Ge", 0.7486, 0.2514, 0.2534], ["Ge", 0.5014, 0.4986, 0.2534], ["Ge", 0.7486, 0.7514, 0.2534], ["Ge", 0.3736, 0.1236, 0.211], ["Ge", 0.3736, 0.6236, 0.211], ["Ge", 0.8736, 0.1236, 0.211], ["Ge", 0.8736, 0.6236, 0.211], ["Si", 0.1264, 0.3764, 0.211], ["Si", 0.1264, 0.8764, 0.211], ["Si", 0.6264, 0.3764, 0.211], ["Si", 0.6264, 0.8764, 0.211], ["Si", 0.2486, 0.9986, 0.1696], ["Si", 0.2486, 0.4986, 0.1696], ["Si", 0.7486, 0.9986, 0.1696], ["Si", 0.7486, 0.4986, 0.1696], ["Ge", 0.0014, 0.2514, 0.1695], ["Ge", 0.0014, 0.7514, 0.1695], ["Ge", 0.5014, 0.2514, 0.1695], ["Ge", 0.5014, 0.7514, 0.1695], ["Ge", 0.1264, 0.1236, 0.1272], ["Ge", 0.3736, 0.3764, 0.1272], ["Ge", 0.1264, 0.6236, 0.1272], ["Ge", 0.3736, 0.8764, 0.1272], ["Ge", 0.6264, 0.1236, 0.1272], ["Ge", 0.8736, 0.3764, 0.1272], ["Ge", 0.6264, 0.6236, 0.1272], ["Ge", 0.8736, 0.8764, 0.1272], ["Ge", 0.9981, 0.0005, 0.0839], ["Ge", 0.2442, 0.2497, 0.0832], ["Ge", 0.9963, 0.5055, 0.082], ["Ge", 0.2463, 0.7541, 0.0821], ["Ge", 0.4988, 0.9997, 0.0829], ["Ge", 0.7457, 0.2553, 0.0826], ["Ge", 0.4953, 0.5095, 0.086], ["Ge", 0.7549, 0.7475, 0.0838], ["Ge", 0.3553, 0.1082, 0.04], ["Ge", 0.3722, 0.6253, 0.0394], ["Ge", 0.8668, 0.1216, 0.0402], ["Ge", 0.8403, 0.5947, 0.0372], ["Si", 0.1232, 0.3795, 0.04], ["Si", 0.1192, 0.8781, 0.0399], ["Si", 0.6261, 0.3985, 0.0449], ["Si", 0.6357, 0.881, 0.0427], ["Si", 0.2041, 0.0208, 0.9948], ["Si", 0.2751, 0.4712, 0.0], ["Si", 0.7805, 0.969, 0.9983], ["Si", 0.6639, 0.5093, 0.9836], ["Ge", 0.0064, 0.2367, 0.9999], ["Ge", 0.9745, 0.7487, 0.0062], ["Ge", 0.4748, 0.2715, 0.0183], ["Ge", 0.5204, 0.7472, 0.0024], ["Ta", 0.8869, 0.3946, 0.503], ["O", 0.4962, 0.8891, 0.5774], ["Ta", 0.4309, 0.1506, 0.7698], ["O", 0.4084, 0.3198, 0.8964], ["O", 0.1509, 0.9549, 0.6688], ["O", 0.4771, 0.792, 0.5124], ["O", 0.9559, 0.9617, 0.6276], ["O", 0.4712, 0.0837, 0.9271], ["O", 0.3775, 0.1533, 0.633], ["O", 0.3603, 0.2322, 0.8183], ["O", 0.9336, 0.2743, 0.9535], ["O", 0.1854, 0.5589, 0.5785], ["O", 0.7869, 0.7074, 0.8219], ["Ta", 0.006, 0.1934, 0.8447], ["Ta", 0.2021, 0.5506, 0.7202], ["Ta", 0.4043, 0.9412, 0.9233], ["Ta", 0.4257, 0.8643, 0.8307], ["O", 0.256, 0.7328, 0.6196], ["O", 0.4363, 0.5625, 0.4689], ["O", 0.2205, 0.5113, 0.8684], ["O", 0.5047, 0.8778, 0.8797], ["O", 0.8174, 0.017, 0.6812], ["Ta", 0.1019, 0.8796, 0.5189], ["O", 0.9231, 0.0941, 0.8894], ["Ta", 0.1288, 0.8954, 0.8655], ["O", 0.0399, 0.6967, 0.9583], ["O", 0.0349, 0.5569, 0.7057], ["O", 0.2961, 0.9411, 0.873], ["Ta", 0.5167, 0.7218, 0.5719], ["O", 0.7963, 0.3215, 0.5494], ["O", 0.0216, 0.3044, 0.5269], ["O", 0.1992, 0.7382, 0.5078], ["O", 0.6608, 0.6612, 0.5571], ["O", 0.4716, 0.1242, 0.5496], ["Ta", 0.3561, 0.6922, 0.4935], ["Ta", 0.8163, 0.719, 0.5329], ["O", 0.4832, 0.9963, 0.4747], ["O", 0.1955, 0.2054, 0.4679], ["O", 0.6337, 0.1396, 0.44], ["O", 0.7749, 0.7957, 0.9045], ["O", 0.6096, 0.5836, 0.7744], ["Ta", 0.1843, 0.6436, 0.8312], ["O", 0.9262, 0.6533, 0.5731], ["O", 0.3654, 0.3621, 0.9897], ["O", 0.2797, 0.1622, 0.7435], ["O", 0.0909, 0.9472, 0.464], ["Ta", 0.6911, 0.7398, 0.7724], ["O", 0.3918, 0.4633, 0.8185], ["O", 0.7196, 0.9979, 0.862], ["O", 0.0928, 0.8215, 0.5732], ["O", 0.8713, 0.1373, 0.8095], ["Ta", 0.4385, 0.9731, 0.5288], ["O", 0.0199, 0.4979, 0.6258], ["O", 0.8361, 0.5478, 0.5124], ["O", 0.7566, 0.9113, 0.778], ["O", 0.5586, 0.8092, 0.8047], ["O", 0.625, 0.941, 0.6469], ["O", 0.3985, 0.9997, 0.7978], ["O", 0.4574, 0.8221, 0.9601], ["O", 0.2145, 0.7278, 0.7168], ["O", 0.1942, 0.738, 0.8932], ["O", 0.1184, 0.8077, 0.8195], ["O", 0.1136, 0.1277, 0.9833], ["O", 0.8825, 0.8699, 0.9865], ["O", 0.0646, 0.2535, 0.7913], ["O", 0.0031, 0.4431, 0.4639], ["O", 0.8121, 0.7776, 0.6539], ["O", 0.1457, 0.6276, 0.4359], ["O", 0.8249, 0.5417, 0.6786], ["Ta", 0.0729, 0.6709, 0.5985], ["Ta", 0.9789, 0.9833, 0.6871], ["O", 0.8169, 0.6905, 0.7398], ["O", 0.7007, 0.3024, 0.9048], ["O", 0.6034, 0.8087, 0.725], ["Ta", 0.5539, 0.2989, 0.9281], ["O", 0.0396, 0.0979, 0.7234], ["O", 0.3888, 0.6229, 0.5516], ["O", 0.5753, 0.226, 0.977], ["O", 0.7349, 0.7433, 0.4808], ["O", 0.9727, 0.8647, 0.8884], ["O", 0.0226, 0.3135, 0.6986], ["Ta", 0.8584, 0.6863, 0.8712], ["O", 0.4773, 0.6451, 0.6208], ["O", 0.1635, 0.5797, 0.7813], ["O", 0.3382, 0.7836, 0.4455], ["O", 0.0136, 0.4762, 0.923], ["O", 0.9494, 0.8077, 0.5119], ["O", 0.8613, 0.8933, 0.434], ["O", 0.7824, 0.8506, 0.5725], ["Ta", 0.9413, 0.4281, 0.6663], ["O", 0.2507, 0.9635, 0.9529], ["O", 0.376, 0.3561, 0.4399], ["Ta", 0.4121, 0.2362, 0.5907], ["O", 0.261, 0.5351, 0.665], ["O", 0.5826, 0.281, 0.601], ["Ta", 0.1416, 0.1925, 0.5217], ["Ta", 0.9055, 0.6942, 0.6901], ["O", 0.9705, 0.8418, 0.7153], ["Ta", 0.8274, 0.9638, 0.9042], ["O", 0.8321, 0.3194, 0.6388], ["Ta", 0.2285, 0.8129, 0.6691], ["Ta", 0.3024, 0.3467, 0.8541], ["O", 0.0225, 0.6332, 0.8627], ["Ta", 0.7338, 0.0472, 0.8078], ["O", 0.096, 0.0431, 0.8432], ["Ta", 0.8675, 0.3878, 0.9175], ["O", 0.5049, 0.064, 0.7233], ["O", 0.2784, 0.9598, 0.5273], ["O", 0.2084, 0.3882, 0.7352], ["O", 0.0679, 0.0507, 0.5348], ["O", 0.7506, 0.0171, 0.9525], ["Ta", 0.1244, 0.238, 0.7398], ["O", 0.7911, 0.3145, 0.4659], ["O", 0.335, 0.7213, 0.8248], ["O", 0.2371, 0.5349, 0.9574], ["O", 0.7641, 0.0911, 0.5963], ["O", 0.4897, 0.3175, 0.7561], ["O", 0.562, 0.4526, 0.95], ["O", 0.8083, 0.5407, 0.888], ["Ta", 0.5363, 0.9262, 0.6931], ["Ta", 0.7433, 0.2536, 0.5966], ["O", 0.9176, 0.3204, 0.8665], ["O", 0.2596, 0.232, 0.5578], ["O", 0.6344, 0.651, 0.982], ["Ta", 0.4767, 0.4786, 0.7708], ["O", 0.1566, 0.2706, 0.8646], ["O", 0.5993, 0.1325, 0.7953], ["Ta", 0.3263, 0.5585, 0.6115], ["O", 0.0526, 0.7272, 0.6532], ["O", 0.3783, 0.5568, 0.7369], ["O", 0.784, 0.4638, 0.9623], ["Ta", 0.7924, 0.9343, 0.6228], ["O", 0.3765, 0.4036, 0.6024], ["O", 0.3896, 0.8662, 0.6771], ["Ta", 0.1231, 0.6022, 0.9215]]}, "definitions": "The barrier for holes is the channel's valence edge less the insulator's, and that for electrons is the insulator's conduction edge less the channel's. By our own rule, the glass's valence edge passes over one filled level for every 20 anions, which in oxides usually puts it 0.2 to 0.7 eV under the highest, and with nitrogen can put it further. Its conduction edge passes over up to as many empty levels that are spread over fewer than ten atoms.", "run_times": ["r²SCAN and HSE06 on the channel's crystal in our DFT code (8 atoms): 227 s on 16 vCPUs (AMD EPYC).", "melt, quench and vibrations of the glass with PET-MAD, 6 runs (98 atoms): 900 to 1,981 s each on 4 vCPUs (AMD EPYC, Intel Xeon).", "r²SCAN relaxation of the glass in our DFT code, 6 runs (98 atoms): 135 to 507 s each on 16 vCPUs (AMD EPYC, Intel Xeon).", "levels of the glass in our DFT code, once with HSE06 and twice with dielectric-dependent PBE0, 6 runs (98 atoms): 205 to 414 s each on 16 vCPUs (AMD EPYC).", "melt and quench of the insulator on the channel with PET-MAD, 10 runs (223 atoms): 582 to 1,497 s each on 16 vCPUs (AMD EPYC, Intel Xeon).", "r²SCAN relaxation of the stack in our DFT code, 10 runs (223 atoms): 195 to 1,107 s each on 16 vCPUs (AMD EPYC, Intel Xeon)."]}